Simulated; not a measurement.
{"formula": "Cs2Au2ThSe4", "space_group": "C2/m", "property": "electric field gradients and quadrupole couplings", "method": {"name": "r²SCAN+rVV10", "program": "dft", "known_error": "These runs use's own PAW data, which differ from the ground state's."}, "notes": ["The gradients are for atoms at rest. Vzz is the tensor's principal value of largest size. A coupling is the size of eQVzz/h, for the isotope's tabulated quadrupole moment Q (Stone, IAEA, INDC(NDS)-0833, 2021). A site's number counts its element's sites in the structure's order.", "Spin–orbit coupling is left out, which can move the gradients at and beside Au and Th. In our tests it moved some heavy elements' by next to nothing, and Bi's in Bi₂Se₃ by over half.", "We haven't compared a gradient at Th with measurement, so the known error doesn't cover it.", "The remaining notes are on the crystal's structure and ground state.", "The gap in r²SCAN+rVV10 is typically 20 to 30% too narrow, by our tests."], "caution": "Some of these results are doubtful; see the notes after them.", "values": {"sites": {"Cs": {"Vzz_1e21_V_per_m2": -5.42, "asymmetry": 0.16, "isotope": "133Cs", "quadrupole_coupling_size_MHz": 0.45, "highest_NQR_line_MHz": 0.096}, "Au": {"Vzz_1e21_V_per_m2": 31.8, "asymmetry": 0.23, "Vzz_axis": "at 73° to its shortest bond (to Se)", "isotope": "197Au", "quadrupole_coupling_size_MHz": 421, "highest_NQR_line_MHz": 212}, "Th": {"Vzz_1e21_V_per_m2": 18.6, "asymmetry": 0.23, "isotope": "229Th", "quadrupole_coupling_size_MHz": 1398, "highest_NQR_line_MHz": 415}, "Se1": {"Vzz_1e21_V_per_m2": -16.4, "asymmetry": 0.84}, "Se2": {"Vzz_1e21_V_per_m2": 18.9, "asymmetry": 0.18}}}, "structure": {"cell": {"a": 16.021, "b": 4.357, "c": 8.287, "beta": 108.5}, "sites": [["Cs", "4i", 0.1399, 0, 0.5835], ["Au", "4i", 0.344, 0, 1.0025], ["Th", "2a", 0, 0, 0], ["Se", "4i", 0.193, 0, 0.1729], ["Se", "4i", 0.5066, 0, 0.758]], "relaxed_in": "r²SCAN+rVV10", "starting_structure": "a calculated one from the Alexandria database"}, "ground_state": {"method": "r²SCAN+rVV10", "program": "dft", "energy_above_hull_meV_per_atom": 59, "magnetic_order": "none"}, "notes_on_the_results": {"notes": ["By Löwdin's projections in the DFT code, Au's d orbitals hold 9.71 electrons, and dxy + dx²−y² − (dxz + dyz)/2 − dz² is −0.03, with z along the axis of Vzz. These counts move charge from anions to cations, so they compare only between sites with like neighbours, and to about 0.03 electron. A positive imbalance makes Vzz more positive, but uneven p orbitals, which aren't counted, often outweigh it.", "The gradient at Au is less sure than the known error says. Those of linear gold(I) were 11 to 38% too small, and those of square-planar gold(III) up to 1.9 mm/s off, most of all where the measured one is near zero.", "Where the asymmetry is near 1, Vzz's sign and axis say little.", "The remaining notes are on the crystal's structure and ground state.", "The crystal's relaxation moved far from the starting structure."]}, "run_times": {"this_property": ["r²SCAN+rVV10 single point with electric field gradients (9 atoms, 144 k-points): 61 s on 4 vCPUs (Intel Xeon).", "r²SCAN+rVV10 single point (9 atoms, 144 k-points): 56 s on 4 vCPUs (Intel Xeon).", "Together these used 7.8 vCPU-minutes."]}}